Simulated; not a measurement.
{"film": "amorphous InGaZnO₄ of low density (4.75 g/cm³)", "defect": "an oxygen vacancy", "method": "Plane-wave PAW DFT in VASP 6.6.1, with the potentials In_d, Ga_d_GW, Zn, O and H, at 450 eV, in a periodic amorphous cell of about 72 metal atoms, made self-consistent at the one k-point (¼, ¼, ¼). Each run begins with a rough one in PBEsol, which in a charged cell gives a BRMIX warning, as it starts from neutral atoms. Every run is a single point at a structure that r²SCAN relaxed in our DFT code, in a cell that a learned potential had quenched. A defect's structure is a minimum from a search about one site. It needn't be the lowest there, nor its charge the stable one. The cell has one defect for about 100 O, and a uniform background cancels any charge. Its O are matched to the perfect film's by the least movement, which also names any vacant site, and a distance from the defect is from the nearest of that site and its H. The O K edge is the absorption of X-rays by one O's 1s electron, in the dipole approximation, as the mean of three polarisations. The cell is made self-consistent, without spin, with a whole 1s electron or half of one taken from that O and from the cell, in the meta-GGA r²SCAN or LAK. With that density held, the empty levels are found at four special k-points. A line's energy is its level, plus the cost in total energy of the whole hole in the same functional, plus one constant for each method, which puts crystalline ZnO's highest peak at 537.6 eV, the median of seven published spectra, which span 1.1 eV. Lines are Gaussians, 1 eV wide at half height, and there are no vibrations or excitations of a second electron. Everything is for 528 to 548 eV. The edge is where the cross-section first reaches 0.25 Mb, the mean energy is weighted by it, and a peak is a maximum that stands out by 3% of the highest. An initial-state shift is the depth of r²SCAN's 1s level with no hole, less the mean in the perfect cell. For that, the levels of the half of the atoms that lie furthest from the defect are aligned with the perfect cell's. The O is the hydroxyl's, or at a vacancy the one within 4 Å whose level the vacancy changes most, up or down. It's compared with the O at the same site of the perfect film. A film's spectrum would be the mean over all its O. In, Ga and Zn count as bonded to O within 2.65, 2.35 and 2.5 Å, and to H within 2.45, 2.2 and 2.25, and H to O within 1.3.", "film's_making": "The film is modelled by 8 cubic, periodic and stoichiometric cells of 168 atoms, with no surface and no hydrogen of their own. A learned potential cooled each from a melt, at 10 K/ps from 1,900 to 700 K, in a swollen box that it then released, which left it less dense, with wider voids. r²SCAN relaxed the cells to zero pressure, though a cube keeps a shear stress of about 1 GPa, and aged them: it put a vacancy (neutral, and +2) or a proton at each O, or a hydride beside each metal atom, relaxed, undid that and relaxed again, and kept any form that was over 0.04 eV lower with no O–O or metal–metal bond. A wider search can still find lower ones. A sputtered or ALD film isn't made so, and its structure may differ.", "known_errors": "At three sites in r²SCAN with a whole hole, a 3×3×3 mesh in place of the four k-points changed the cross-section by 1% on average, and moved the edge and peaks by at most 0.1 eV, though a faint peak can come or go. No larger cell was tried, and no second code has repeated a spectrum.", "lab_check": "Six measured peaks of crystalline β-Ga₂O₃, In₂O₃ and Mg(OH)₂ were compared with our nearest ones. On the scale that we had fixed beforehand, from the highest peaks of ZnO and MgO, r²SCAN's with a whole hole were 1.0 eV off on average, or 30% of the peaks' spacing, which misses our bar of 15%. That matched different peaks of MgO, so after seeing the spectra we set the scale here on ZnO alone. On it the miss is 0.5 eV (15%) with a whole hole in either functional, which is no fresh test. Half a hole does as well on the oxides, but gives no separate first peak in the hydroxide. The heights weren't checked, and we found no measured spectrum of a film like these or of a defect.", "series": "O K edges: oxygen vacancies in amorphous InGaZnO₄ of low density (4.75 g/cm³)", "cell": {"name": "cell 6, site 102", "atoms_with_no_defect": "In24 Ga24 Zn24 O96", "side_Å": 13.84, "film's_density_g/cm³": 4.75}, "charge": "0", "metals_about_the_vacant_site_in_the_perfect_film": "In2GaZn", "atoms_within_4_Å_of_the_defect_or_described_below,_by_their_numbers_in_this_cell,_xyz_in_Å": "the vacant site: 0.00 0.00 0.00; Zn 54: -0.57 1.21 1.27; Ga 34: 1.54 0.96 -0.59; In 1: 0.01 -1.65 1.96; In 15: -1.90 -1.34 -1.11; O 75: -1.58 2.20 -0.24; O 130: 2.17 -0.40 -1.80; O 141: -1.51 -2.35 0.69; O 72: 0.64 0.28 2.80; O 110: 1.97 -1.68 1.36; O 77: -0.49 -1.76 -2.60; Ga 40: -1.73 2.00 -2.03; O 120: 3.20 0.88 0.40; O 107: -2.17 0.66 2.48; O 154: -2.41 0.27 -2.35; Zn 65: 2.97 -1.81 -0.26; O 139: 1.82 2.53 -1.60; In 11: 2.66 0.19 2.34; O 78: -3.71 -0.79 0.09; O 122: -0.73 3.05 2.22; In 8: 1.45 -2.15 -2.94; O 73: -0.51 1.86 -3.45", "about_this_form": ["In r²SCAN this form's highest filled level lies 0.3 to 0.7 eV under the conduction edge. "], "O": "atom 141", "is": "the most changed O within 4 Å", "neighbours_(and_how_many_O_each_metal_has)": "Zn at 1.91 Å (3 O), In at 2.10 Å (5 O), In at 2.10 Å (4 O)", "from_the_defect_Å": 2.87, "in_the_perfect_film": "Zn at 1.90 Å (3 O), In at 2.10 Å (5 O), In at 2.10 Å (6 O)", "moved_from_there_Å": 0.19, "initial-state_shift_in_r²SCAN_eV": 0.51, "of_which_the_change_from_the_perfect_film_eV": 0.54, "absorption_in_the_perfect_film": {"cross-section_in_Mb_at_every_0.5_eV_from_528_eV": {"r²SCAN, whole hole": "0.00 0.00 0.00 0.00 0.01 0.05 0.13 0.25 0.55 1.11 1.42 1.22 0.93 0.72 0.54 0.42 0.45 0.50 0.46 0.36 0.36 0.46 0.53 0.57 0.53 0.49 0.50 0.49 0.46 0.44 0.46 0.50 0.49 0.45 0.41 0.41 0.42 0.40 0.37 0.34 0.32", "r²SCAN, half a hole": "0.00 0.00 0.00 0.00 0.03 0.08 0.16 0.25 0.43 0.81 1.23 1.43 1.33 1.09 0.75 0.60 0.65 0.66 0.50 0.42 0.50 0.57 0.64 0.64 0.58 0.58 0.60 0.59 0.54 0.52 0.55 0.57 0.55 0.50 0.49 0.50 0.49 0.45 0.41 0.37 0.35", "LAK, whole hole": "0.00 0.00 0.00 0.00 0.01 0.06 0.14 0.31 0.72 1.25 1.34 1.10 0.87 0.70 0.53 0.43 0.43 0.44 0.39 0.33 0.37 0.46 0.52 0.53 0.48 0.47 0.47 0.46 0.45 0.42 0.45 0.50 0.49 0.45 0.41 0.42 0.40 0.37 0.34 0.32 0.31"}, "peaks_in_eV_(and_Mb)": {"r²SCAN, whole hole": "533.0 (1.42), 536.5 (0.50), 539.5 (0.57), 543.7 (0.50)", "r²SCAN, half a hole": "533.5 (1.43), 536.3 (0.67), 539.2 (0.65), 543.5 (0.57)", "LAK, whole hole": "532.8 (1.37), 539.3 (0.54), 543.7 (0.50)"}, "edge_eV": {"r²SCAN, whole hole": 531.51, "r²SCAN, half a hole": 531.52, "LAK, whole hole": 531.38}, "mean_energy_eV": {"r²SCAN, whole hole": 538.36, "r²SCAN, half a hole": 538.49, "LAK, whole hole": 538.24}}, "absorption_with_the_defect": {"cross-section_in_Mb_at_every_0.5_eV_from_528_eV": {"r²SCAN, whole hole": "0.00 0.00 0.00 0.00 0.00 0.02 0.11 0.31 0.80 1.41 1.38 0.94 0.73 0.61 0.49 0.47 0.52 0.55 0.52 0.42 0.34 0.37 0.42 0.46 0.46 0.41 0.42 0.44 0.45 0.45 0.44 0.48 0.55 0.57 0.55 0.50 0.45 0.41 0.39 0.38 0.35", "r²SCAN, half a hole": "0.00 0.00 0.00 0.00 0.01 0.07 0.21 0.39 0.75 1.23 1.38 1.24 1.02 0.82 0.67 0.66 0.70 0.72 0.61 0.46 0.44 0.49 0.53 0.55 0.49 0.47 0.49 0.51 0.52 0.50 0.50 0.56 0.62 0.64 0.61 0.56 0.51 0.48 0.46 0.41 0.37", "LAK, whole hole": "0.00 0.00 0.00 0.00 0.00 0.03 0.13 0.40 1.05 1.53 1.19 0.79 0.68 0.57 0.48 0.49 0.51 0.50 0.46 0.38 0.35 0.38 0.42 0.43 0.41 0.39 0.41 0.43 0.44 0.43 0.43 0.48 0.54 0.57 0.54 0.48 0.43 0.39 0.38 0.38 0.34"}, "peaks_in_eV_(and_Mb)": {"r²SCAN, whole hole": "532.7 (1.50), 536.5 (0.55), 539.7 (0.47), 544.5 (0.57)", "r²SCAN, half a hole": "532.9 (1.38), 536.4 (0.72), 539.3 (0.56), 544.5 (0.64)", "LAK, whole hole": "532.5 (1.53), 539.5 (0.43), 544.5 (0.57)"}, "edge_eV": {"r²SCAN, whole hole": 531.4, "r²SCAN, half a hole": 531.13, "LAK, whole hole": 531.3}, "mean_energy_eV": {"r²SCAN, whole hole": 538.47, "r²SCAN, half a hole": 538.43, "LAK, whole hole": 538.36}}, "change_from_the_perfect_film_eV": {"edge": {"r²SCAN, whole hole": -0.11, "r²SCAN, half a hole": -0.39, "LAK, whole hole": -0.08}, "mean energy": {"r²SCAN, whole hole": 0.11, "r²SCAN, half a hole": -0.06, "LAK, whole hole": 0.12}}, "run_times": ["r²SCAN ground state, with core levels and field gradients, in VASP, 2 runs (167 to 168 atoms): 941 to 1,453 s each on 16 vCPUs (AMD EPYC, Intel Xeon).", "r²SCAN single point with a core hole, and its absorption at that density, in VASP, 2 runs (167 to 168 atoms): 2,432 to 2,894 s each on 16 vCPUs (Intel Xeon).", "r²SCAN single point with half a core hole, and its absorption at that density, in VASP, 2 runs (167 to 168 atoms): 2,638 to 2,971 s each on 16 vCPUs (AMD EPYC, Intel Xeon).", "LAK single point with a core hole, and its absorption at that density, in VASP, 2 runs (167 to 168 atoms): 2,817 to 3,610 s each on 16 vCPUs (AMD EPYC, Intel Xeon).", "LAK ground state, with core levels and field gradients, in VASP, 2 runs (167 to 168 atoms): 761 to 980 s each on 16 vCPUs (AMD EPYC)."]}